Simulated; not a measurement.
{"formula": "Ti5Mn4Ru", "space_group": "P4/mmm", "property": "plasma frequency and Fermi velocity", "method": {"name": "r²SCAN", "program": "The DFT code and BoltzTraP2 26.3.1", "known_error": "In our tests on 28 metals, its plasma frequencies missed the measured ones by 13% in the median and were mostly too high, most of all in the magnets Fe and FeSn, at 1.7 and 2.6 times the measured."}, "notes": ["BoltzTraP2 interpolated the bands from 366 irreducible k-points. The sums over the Fermi surface are at 300 K, without spin–orbit coupling. The plasma frequency is Drude's, unscreened. All electrons are taken to have one mean free path λ, which isn't calculated. Correlations that make electrons heavier are left out.", "These are the figures of the magnetic order that is given, and can change much with that order.", "The remaining notes are on the crystal's structure and ground state.", "r²SCAN can give a metal moments that are too large, or that the real one lacks, and can choose the wrong order."], "caution": "The crystal's structure or ground state is in some doubt; see the notes after the results.", "structure": {"cell": {"a": 3.033, "c": 15.149}, "sites": [["Ti", "1a", 0, 0, 0], ["Ti", "2g", 0, 0, 0.201], ["Ti", "2g", 0, 0, 0.3985], ["Mn", "2h", 0.5, 0.5, 0.1003], ["Mn", "2h", 0.5, 0.5, 0.2982], ["Ru", "1d", 0.5, 0.5, 0.5]], "relaxed_in": "r²SCAN", "starting_structure": "a calculated one from the Alexandria database"}, "values": {"plasma_frequency_eV": 4.31, "rms_fermi_velocity_1e5_m_per_s": 3.61, "resistivity_times_mean_free_path_1e-16_ohm_m2": 10.5, "lowest_plasma_frequency_eV": 3.19, "highest_plasma_frequency_eV": 4.77, "resistivity_times_mean_free_path_along_best_axis_1e-16_ohm_m2": 8.3, "resistivity_times_mean_free_path_along_worst_axis_1e-16_ohm_m2": 21.8, "spin_polarisation_of_current_percent": -40}, "ground_state": {"method": "r²SCAN", "program": "dft", "energy_above_hull_meV_per_atom": 2, "magnetic_order": "ferrimagnetic", "kind_of_order_is_decided_in_this_method": false}, "notes_on_the_results": {"notes": ["The plasma frequency is 4.77 eV in the ab plane and 3.19 along c, with a root mean square of 4.31.", "The resistivity times λ is 8.30 × 10⁻¹⁶ Ω m² in the ab plane and 21.8 along c, with a harmonic mean of 10.5.", "The mean plasma frequency is 2.37 eV for the majority spin and 3.60 eV for the minority spin, which add in squares. In these sums the two spins have 0.11 and 0.65 states per eV and atom, with root-mean-square velocities of 5.23 and 3.26 × 10⁵ m/s. With one relaxation time, the current's spin polarisation is 40%, in favour of the minority spin.", "The remaining notes are on the crystal's structure and ground state.", "The magnetic order is undecided, since the lowest states are too close to rank with confidence."]}, "run_times": {"this_property": ["r²SCAN single point with band energies, 5 runs (10 atoms, 676 k-points, spin-polarised): from 15 s (bands at 63 k-points) to 34 s (bands at 320 k-points) on 16 vCPUs (AMD EPYC), summing to 2.0 min.", "BoltzTraP2, band interpolation and Boltzmann transport, 3 runs (10 atoms): from 13 s (23 bands, 366 irreducible k-points) to 17 s (23 bands, 144 irreducible k-points) on 4 vCPUs (Intel Xeon), summing to 44 s.", "Together these used 35 vCPU-minutes."]}}